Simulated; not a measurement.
{"formula": "La3In2Ga2", "space_group": "C2/m", "property": "electric field gradients and quadrupole couplings", "method": {"name": "r²SCAN", "program": "dft", "known_error": "In our tests on 74 crystals, none a known magnet or with a U, 83 quadrupole couplings lay typically 10% from the measured ones, but small ones can be far off, and in four salts with nearly degenerate d orbitals Fe's Mössbauer splittings were mostly 1.6 to 3 times too large."}, "notes": ["The gradients are for atoms at rest. Vzz is the tensor's principal value of largest size. A coupling is the size of eQVzz/h, for the isotope's tabulated quadrupole moment Q (Stone, IAEA, INDC(NDS)-0833, 2021). A site's number counts its element's sites in the structure's order.", "Spin–orbit coupling is left out, which can move the gradients at and beside In. In our tests it moved some heavy elements' by next to nothing, and Bi's in Bi₂Se₃ by over half.", "The gradients are those of the magnetic state, whose order, uneven filling of the orbitals or slight distortion can give a site a gradient or an asymmetry that the structure's symmetry forbids. Where it makes a site's atoms differ, the largest is given. An NQR line leaves out the hyperfine field of that order, which would split it."], "caution": "Some of these results are doubtful; see the notes after them.", "structure": {"cell": {"a": 12.107, "b": 4.246, "c": 8.654, "beta": 114.59}, "sites": [["La", "2a", 0, 0, 0], ["La", "4i", 0.1926, 0, 0.6539], ["In", "4i", 0.4692, 0, 0.6653], ["Ga", "4i", 0.311, 0, 0.0555]], "relaxed_in": "r²SCAN", "starting_structure": "a calculated one from the Alexandria database"}, "values": {"sites": {"La1": {"Vzz_1e21_V_per_m2": 7.86, "asymmetry": 0.99, "isotope": "139La", "quadrupole_coupling_size_MHz": 39.2, "highest_NQR_line_MHz": 7.51}, "La2": {"Vzz_1e21_V_per_m2": -5.66, "asymmetry": 0.24, "isotope": "139La", "quadrupole_coupling_size_MHz": 28.2, "highest_NQR_line_MHz": 6.01}, "In": {"Vzz_1e21_V_per_m2": -7.71, "asymmetry": 0.59, "isotope": "115In", "quadrupole_coupling_size_MHz": 144, "highest_NQR_line_MHz": 23.3}, "Ga": {"Vzz_1e21_V_per_m2": -2.6, "asymmetry": 0.84, "Vzz_axis": "at 86° to its shortest bond (to Ga)", "isotope": "69Ga", "quadrupole_coupling_size_MHz": 10.8, "highest_NQR_line_MHz": 5.97}}}, "ground_state": {"method": "r²SCAN", "program": "dft", "energy_above_hull_meV_per_atom": 44, "magnetic_order": "ferromagnetic", "kind_of_order_is_decided_in_this_method": false}, "notes_on_the_results": {"notes": ["By Löwdin's projections, Ga's p orbital along the axis of Vzz holds 0.87 electrons, and the two across it 0.75 each on average. These counts move charge from anions to cations, so they compare only between sites with like neighbours, and to about 0.03 electron. In our tests an imbalance of under 0.2 electron followed the gradient poorly.", "At La1, La2 and In, a coarser mesh of k-points may change the gradient by up to a quarter, or by 0.04 × 10²¹ V/m² where it is small.", "Where the asymmetry is near 1, Vzz's sign and axis say little.", "The remaining notes are on the crystal's structure and ground state.", "The magnetic order is undecided, since the lowest states are too close to rank with confidence. DFT often gives a metal weak moments that the real one lacks, so this one's may not be real."]}, "run_times": {"this_property": ["r²SCAN single point with electric field gradients, 2 runs (7 atoms, spin-polarised): 78 s (972 k-points) and 2.5 min (2,100 k-points) on 16 vCPUs (AMD EPYC).", "r²SCAN single point (7 atoms, 480 k-points, spin-polarised): 43 s on 16 vCPUs (AMD EPYC).", "Together these used 72 vCPU-minutes."]}}